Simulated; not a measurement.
{"formula": "Sr2MgH6", "space_group": "P-3m1", "property": "electric field gradients and quadrupole couplings", "method": {"name": "r²SCAN", "program": "dft", "known_error": "In our tests on 74 crystals, 83 quadrupole couplings of various elements lay typically 10% from the measured ones, and within 25% four times in five, though small ones can be far off."}, "notes": ["The gradients are for atoms at rest. Vzz is the tensor's principal value of largest size. A coupling is the size of eQVzz/h, for the isotope's tabulated quadrupole moment Q (Stone, IAEA, INDC(NDS)-0833, 2021).", "Our tests had no ²H.", "The remaining notes are on the crystal's structure and ground state.", "The gap in r²SCAN is typically 20 to 30% too narrow, by our tests."], "values": {"sites": {"Sr": {"Vzz_1e21_V_per_m2": -3.63, "asymmetry": 0.0, "isotope": "87Sr", "quadrupole_coupling_size_MHz": 26.8, "highest_NQR_line_MHz": 4.46}, "Mg": {"Vzz_1e21_V_per_m2": 0.9, "asymmetry": 0.0, "Vzz_axis": "along c", "isotope": "25Mg", "quadrupole_coupling_size_MHz": 4.31, "highest_NQR_line_MHz": 1.29}, "H": {"Vzz_1e21_V_per_m2": 0.31, "asymmetry": 0.07, "isotope": "2H", "quadrupole_coupling_size_MHz": 0.021, "highest_NQR_line_MHz": 0.016}}}, "structure": {"cell": {"a": 5.471, "c": 4.187}, "sites": [["Sr", "2d", "1/3", "2/3", 0.2636], ["Mg", "1a", 0, 0, 0], ["H", "6i", 0.1767, 0.8233, 0.7652]], "relaxed_in": "r²SCAN", "starting_structure": "a calculated one from the Materials Project"}, "ground_state": {"method": "r²SCAN", "program": "dft", "energy_above_hull_meV_per_atom": 5, "magnetic_order": "none"}, "run_times": {"this_property": ["r²SCAN single point with electric field gradients (9 atoms, 432 k-points): 6 s on 4 vCPUs (AMD EPYC)."]}}